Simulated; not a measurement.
{"formula": "SnMo6Te6", "space_group": "C2/m", "property": "Mössbauer parameters", "of": {"nucleus": "119Sn"}, "method": {"name": "r²SCAN+rVV10", "program": "dft", "known_error": "In our tests its isomer shifts missed 27 measured ones by 0.12 mm/s on average, and its splittings were typically a quarter off, and too large for tin(II)."}, "notes": ["The parameters are for atoms at rest. Velocities are for the γ ray of 23.87 keV. The splitting has the sign of eQVzz, for the excited level's tabulated quadrupole moment Q of −132 mb (Stone, IAEA, INDC(NDS)-0833, 2021).", "The isomer shift is against CaSnO₃ or SnO₂, from the density at the nucleus by a straight line that is fitted to the measured shifts of 27 sites. How well it ranks similar crystals hasn't been tested.", "Spin–orbit coupling is left out, which can move the gradients at and beside Sn and Te. In our tests it moved some heavy elements' by next to nothing, and Bi's in Bi₂Se₃ by over half."], "caution": "The crystal's structure or ground state is in some doubt; see the notes after the results.", "values": {"sites": {"Sn": {"isomer_shift_mm_per_s": 3.65, "quadrupole_splitting_mm_per_s": 0.75, "Vzz_1e21_V_per_m2": -8.9, "asymmetry": 0.24, "Vzz_axis": "towards a neighbouring Te"}}}, "structure": {"cell": {"a": 17.893, "b": 4.557, "c": 9.273, "beta": 115.29}, "sites": [["Sn", "2a", 0, 0, 0], ["Mo", "4i", 0.1585, 0, 0.3901], ["Mo", "4i", 0.2808, 0, 0.6821], ["Mo", "4i", 0.3123, 0, 0.429], ["Te", "4i", 0.1175, 0, 0.6496], ["Te", "4i", 0.1901, 0, 0.1105], ["Te", "4i", 0.4527, 0, 0.7292]], "relaxed_in": "r²SCAN+rVV10", "starting_structure": "a guess, made by putting other elements into another crystal's structure, and relaxing or resizing it with learned potentials"}, "ground_state": {"method": "r²SCAN+rVV10", "program": "dft", "energy_above_hull_meV_per_atom": 12, "magnetic_order": "none"}, "notes_on_the_results": {"notes": ["By Löwdin's projections, Sn's valence shell holds 1.90 s and 1.89 p electrons, of which the p orbital along the axis of Vzz holds 0.68 electrons, and the two across it 0.60 each on average. These counts move charge from anions to cations, so they compare only between sites with like neighbours, and to about 0.03 electron. In our tests an imbalance of under 0.2 electron followed the gradient poorly. In a few test crystals an s electron was worth about +3.6 mm/s of shift, and a p electron −0.4.", "The remaining notes are on the crystal's structure and ground state.", "The ground state's bands, in r²SCAN+rVV10, touch or overlap only slightly, and that functional can close a real gap."]}, "run_times": {"this_property": ["r²SCAN+rVV10 single point with electric field gradients, 2 runs (13 atoms): 25 s (288 k-points) and 41 s (588 k-points) on 16 vCPUs (AMD EPYC).", "r²SCAN+rVV10 single point (13 atoms, 288 k-points): 29 s on 16 vCPUs (AMD EPYC).", "Together these used 25 vCPU-minutes."]}}